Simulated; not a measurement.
{"step": "TaF4* → TaF3* + F*", "face": "TaSi₂(10-12)", "about": "Part of a network of reactions for the thermal atomic layer deposition of TaSi2 on itself. The slab was cut from the crystal at rev-vdW-DF2's lattice (a = 4.800, c = 6.586 Å), and is 7.6 Å thick, with its lowest 52% of atoms held and Si outermost. In rev-vdW-DF2 it had the lowest surface energy of 24 endings of 6 low-index faces that aren't polar, each in its smallest cell, at chemical potentials midway between those of the film's equilibria with its two neighbouring solids. In rev-vdW-DF2's tests of this slab with Cl, CO and an adatom, a finer k-mesh than the energies' moved an energy of adsorption by up to 0.009 eV (0.6%), a wider cell (where the site was the same) by 0.01 eV (0.7%), and more held layers by 0.06 eV (3.8%), where the percentages are of those energies' mean size.", "method": "Plane-wave PAW DFT in our DFT code. rev-vdW-DF2 made the structures and vibrations, from starts that learned potentials proposed, and r²SCAN+rVV10, optB88-vdW and RPBE are single points on those structures. optB88-vdW is close kin to rev-vdW-DF2, so their agreement shows little, and RPBE has no dispersion, so it binds large fragments too weakly. A star marks what is adsorbed. Each fragment is alone in its cell on a clean face, where a film that grows is crowded and rough. Energies are electronic, with no zero-point energy unless they say so. The slab is Ta27Si60, with its lowest 45 atoms held, in a cell of 1.53 nm² by 22.5 Å, with a dipole correction. Its k-mesh is 2×2 shifted for structures and 3×3 shifted for energies, which are extrapolated from a Gaussian smearing of 0.2 eV. Each energy had a search for lower electronic states. rev-vdW-DF2's also tested for a magnet, and the other methods have spin only where it found one. Wavenumbers are with the slab held still, so by the reduced mass the stretch of a bond to one of its atoms is too low, by up to about half where that atom is much the lighter. Reactants and products are each at their lowest found, and apart, from runs that aren't among those timed here. Atoms count as bonded within 1.22 times the sum of their covalent radii plus 0.1 Å, and hollows of different stacking aren't told apart.", "search": "The learned potential PET-MAD began 18 scans and 40 guesses with the bonds half made, and refined the lowest, which it also tried at 24 other places. Another learned potential climbed from 32 copies of the lowest tops. A second search began from a low pose of TaF4* that DFT had relaxed, and DFT also tried pulling that apart. DFT tried 4 of the lowest paths, and a lower one may exist. Moves between sites and conformers are taken to be faster than the step. One calculator jumped between all these structures, which is the likely cause of any warning on its trajectory's energy.", "known_errors": ["Against 15 barriers of small molecules on Ru, Rh, Ir and NiAl, derived from measurements (three are those of functionals that match molecular beams, one of them RPBE), the mean absolute error was 0.41 eV (46% of the mean size) in rev-vdW-DF2, 0.50 (55%) in r²SCAN+rVV10, 0.35 (39%) in optB88-vdW and 0.16 (18%) in RPBE. On average rev-vdW-DF2 put the 7 from the gas 0.56 eV (77%) too low, the 5 splittings on the surface 0.29 eV (31%) too low and the 3 recombinations 0.28 eV (22%) too high. In rev-vdW-DF2, 29 differences between them of over 0.2 eV (0.87 on average) were 58% off, and 86% had the right sign. So rev-vdW-DF2 missed our pass mark (0.2 eV and 25%, with differences under 50% off and 85% right in sign). RPBE met it. Trends between faces are barely tested. No measured case had a halogen, a precursor or a large ligand, or was on Mo or a silicide.", "In all 26 whole reactions that were checked against tabulated enthalpies (of metal halides, carbonyls and RuO₄), all four methods put the way from the gaseous precursor to the film too far uphill, by a mean 1.6 to 1.9 eV a molecule (47% to 57% of the mean size). Their spread doesn't show this error, and how it's shared among the steps is unknown.", "A random 162 steps were searched again on PET-MAD alone, about three times as hard and from another seed. In rev-vdW-DF2 its top was over 0.1 eV lower (about 14% of a typical barrier) in 24, and that much higher in 11. Only 10 of the lower ones were converged saddles that lead to the products, and those were at most 0.5 eV lower.", "As a test of the program alone, VASP made r²SCAN+rVV10 single points on the same structures for 1099 steps of smaller fragments without spin. Its barriers differed from our DFT code's by a mean 0.004 eV (0.6% of their mean size), and by at most 0.03."], "outcome": "The top is a saddle that was converged on DFT's forces, with a negative curvature along its mode. DFT relaxations from its two sides gave the structures before and after it. Those could stop at 0.05 eV/Å, so either may be a shelf and no true minimum.", "top_above_the_reactants_eV": {"rev-vdW-DF2": 0.71, "r²SCAN+rVV10": 0.76, "optB88-vdW": 0.73, "RPBE": 0.94, "range": "0.23 eV, 29% of their mean size (0.05 eV without RPBE)"}, "reaction_energy_eV": {"rev-vdW-DF2": 0.28, "r²SCAN+rVV10": 0.28, "optB88-vdW": 0.33, "RPBE": 0.38, "range": "0.10 eV, 31% of their mean size (0.05 eV without RPBE)", "signs": "agree"}, "rates": {"about": "By transition-state theory, at kT/h over the highest in free energy of the top and the two sides, with no tunnelling, diffusion or count of equivalent paths. Where two fragments meet, a constant is per site, and is to be multiplied by both coverages. The adsorbate's atoms vibrate harmonically on a rigid slab, with imaginary modes and those under 50 cm⁻¹ raised to that, which understates the entropy of what is loosely bound.", "°C": [200, 300, 400], "forward": {"rev-vdW-DF2_zero_point_change_to_the_top_eV": -0.02, "rev-vdW-DF2_prefactor_over_the_top_at_300_°C_per_s": "2.4e+12", "log10_rate_constant_per_s": {"rev-vdW-DF2": [5.0, 6.3, 7.2], "r²SCAN+rVV10": [4.4, 5.8, 6.8], "optB88-vdW": [4.7, 6.1, 7.0], "RPBE": [2.5, 4.2, 5.5], "range": [2.5, 2.1, 1.7], "range_without_RPBE": [0.6, 0.5, 0.4]}}, "backward": {"rev-vdW-DF2_zero_point_change_to_the_top_eV": -0.01, "rev-vdW-DF2_prefactor_over_the_top_at_300_°C_per_s": "3.7e+12", "log10_rate_constant_per_s": {"rev-vdW-DF2": [8.1, 8.9, 9.4], "r²SCAN+rVV10": [7.6, 8.4, 9.1], "optB88-vdW": [8.3, 9.1, 9.6], "RPBE": [6.7, 7.7, 8.4], "range": [1.6, 1.4, 1.2], "range_without_RPBE": [0.7, 0.7, 0.5]}}}, "in_rev-vdW-DF2": {"apart": {"TaF4*": "Ta to 1 Si and 1 Ta; F to 1 Si", "TaF3*": "Ta to 4 Si and 1 Ta; F to 1 Ta", "F*": "F to 1 Si"}, "along_the_path": {"before": {"eV_against_the_top_on_the_structures_mesh": -0.08, "parting_Ta1–F3_Å": 2.17, "bonded": "Ta to 3 Si and 2 Ta; F to 1 Si; F to 1 Ta"}, "top": {"eV_against_the_top_on_the_structures_mesh": 0.0, "parting_Ta1–F3_Å": 2.72, "bonded": "Ta to 3 Si and 2 Ta; F to 1 Si; F to 1 Ta"}, "after": {"eV_against_the_top_on_the_structures_mesh": -0.02, "parting_Ta1–F3_Å": 3.28, "bonded": "Ta to 3 Si and 2 Ta; F to 1 Si; F to 1 Ta"}}, "at_the_top": {"bonds_to_the_slab_Å": {"Ta1–Si(s)": [2.87, 2.93, 3.13], "Ta1–Ta(s)": [2.92, 3.07], "F3–Si(s)": [1.67], "F5–Ta(s)": [2.28]}, "own_bonds_Å": {"Ta1–F2": 1.89, "Ta1–F4": 1.89, "Ta1–F5": 1.99}, "bader_charge_e": -0.84, "bader_charges_e": {"Ta1": 2.02, "F2": -0.64, "F3": -0.87, "F4": -0.63, "F5": -0.72}, "work_function_eV": {"clean": 4.94, "with_it": 5.33}, "d_band_centre_of_the_bonded_atoms_when_clean_eV": 0.59, "largest_move_of_a_slab_atom_Å": 0.26, "wavenumbers_cm-1": "46i 54 71 98 112 116 156 169 185 214 327 480 543 610 617", "structure_Å": "Ta1 0.00 0.00 1.02; F2 0.16 1.55 2.09; F3 -2.50 0.87 1.63; F4 -0.84 -1.08 2.33; F5 1.27 -1.52 1.08; Ta(s) -1.38 -0.27 -1.53; Ta(s) 1.62 -1.41 -1.17; Si(s) -0.50 2.21 -0.74; Si(s) -1.00 -2.60 -0.40; Si(s) 2.36 1.08 -0.33; Si(s) -3.20 0.98 0.12"}}, "run_times": ["a search for a fragment's poses with the learned potential PET-MAD (92 atoms): 350 s on 16 vCPUs (AMD EPYC).", "a search for a step's saddles with the learned potential PET-MAD, 2 runs (92 atoms): 415 to 890 s each on 16 vCPUs (AMD EPYC).", "rev-vdW-DF2 search for a saddle and its ends in our DFT code, with the learned potential PET-MAD choosing the steps, 4 runs (92 atoms): 389 to 2,289 s each on 16 vCPUs (AMD EPYC).", "rev-vdW-DF2 relaxation of a slab in our DFT code (87 atoms): 36 s on 16 vCPUs (AMD EPYC).", "rev-vdW-DF2 single point on a slab in our DFT code, with a search for lower electronic states, 3 runs (87 to 92 atoms): 24 to 322 s each on 16 vCPUs (AMD EPYC).", "r²SCAN+rVV10 single point on a slab in our DFT code, with a search for lower electronic states, 2 runs (87 to 92 atoms): 109 to 133 s each on 16 vCPUs (AMD EPYC).", "optB88-vdW single point on a slab in our DFT code, with a search for lower electronic states, 2 runs (87 to 92 atoms): 45 to 60 s each on 16 vCPUs (AMD EPYC).", "RPBE single point on a slab in our DFT code, with a search for lower electronic states, 2 runs (87 to 92 atoms): 39 to 52 s each on 16 vCPUs (AMD EPYC).", "searches for saddles and their ends with a learned potential, and not DFT (92 atoms): 23 s on one shared H100.", "rev-vdW-DF2 force constants of an adsorbate by finite differences in our DFT code (92 atoms): 408 s on 16 vCPUs (AMD EPYC)."]}